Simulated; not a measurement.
{"formula": "Ca3PdAg2", "space_group": "P4/mmm", "property": "plasma frequency and Fermi velocity", "method": {"name": "r²SCAN", "program": "The DFT code and BoltzTraP2 26.3.1", "known_error": "In our tests on 28 metals, its plasma frequencies missed the measured ones by 13% in the median and were mostly too high, most of all in the magnets Fe and FeSn, at 1.7 and 2.6 times the measured."}, "notes": ["BoltzTraP2 interpolated the bands from 6308 irreducible k-points. The sums over the Fermi surface are at 300 K, without spin–orbit coupling. The plasma frequency is Drude's, unscreened. All electrons are taken to have one mean free path λ, which isn't calculated. Correlations that make electrons heavier are left out."], "structure": {"cell": {"a": 3.631, "c": 10.836}, "sites": [["Ca", "1a", 0, 0, 0], ["Ca", "2g", 0, 0, 0.3452], ["Pd", "1d", 0.5, 0.5, 0.5], ["Ag", "2h", 0.5, 0.5, 0.1735]], "relaxed_in": "r²SCAN", "starting_structure": "a calculated one from the Alexandria database"}, "values": {"plasma_frequency_eV": 5.55, "rms_fermi_velocity_1e5_m_per_s": 7.1, "resistivity_times_mean_free_path_1e-16_ohm_m2": 12.9, "lowest_plasma_frequency_eV": 5.4, "highest_plasma_frequency_eV": 5.62, "resistivity_times_mean_free_path_along_best_axis_1e-16_ohm_m2": 12.3, "resistivity_times_mean_free_path_along_worst_axis_1e-16_ohm_m2": 14.3}, "ground_state": {"method": "r²SCAN", "program": "dft", "energy_above_hull_meV_per_atom": 27, "magnetic_order": "none"}, "notes_on_the_results": {"notes": ["The plasma frequency is 5.62 eV in the ab plane and 5.40 along c, with a root mean square of 5.55. On their own k-mesh, these sums have 0.56 states per eV and atom at the Fermi level.", "The resistivity times λ is 12.3 × 10⁻¹⁶ Ω m² in the ab plane and 14.3 along c, with a harmonic mean of 12.9."]}, "run_times": {"this_property": ["r²SCAN single point with band energies, 2 runs (6 atoms, 324 k-points): 18 s (bands at 60 k-points) and 18 s (bands at 140 k-points) on 4 vCPUs (AMD EPYC).", "r²SCAN single point with band energies, 13 runs (6 atoms, 324 k-points): from 8 s (bands at 355 k-points) to 24 s (bands at 1,577 k-points) on 16 vCPUs (AMD EPYC), summing to 2.9 min.", "BoltzTraP2, band interpolation and Boltzmann transport, 5 runs (6 atoms): from 10 s (5 bands, 60 irreducible k-points) to 39 s (6 bands, 2,288 irreducible k-points) on 4 vCPUs (AMD EPYC), summing to 85 s.", "BoltzTraP2, band interpolation and Boltzmann transport (6 atoms, 6 bands, 6,308 irreducible k-points): 8.1 min on 32 vCPUs (AMD EPYC).", "Together these used 5.2 vCPU-hours."]}}